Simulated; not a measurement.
{"property": "migration barrier of a dopant or an impurity", "host": "InGaZnO4", "host_structure": "ordered crystalline", "guest": "Au", "defect": "interstitial Au", "charge": 3, "unpaired_electrons": 0, "choice_of_charge": "A rough first look in r²SCAN tried the charges +3, +1 and −1. This one was taken as the lowest of those over part of the gap. It needn't be the stable one at a given Fermi level.", "definition": "The highest point of the lowest path that was found on which the guest can travel without end in at least one direction, counted from the defect's lowest form (a form is a relaxed local minimum), at a fixed charge and spin. As for diffusion in equilibrium, the path needn't pass through that form, though a guest that starts there has to get out of it first. The guest may take a host atom's site while that atom stays beside it (within 3.3 Å for the lowest form, unless the path has a lower one, and about 4.6 Å on the way, or 0.3 Å more in the larger cell). It leaves out the energy to form the defect, and any trapping at others.", "method": "Plane-wave PAW DFT in our DFT code, on the host's r²SCAN lattice, with the supercell fixed and all atoms free. Forms were relaxed from many starts and joined by climbing-image elastic bands, in r²SCAN at 420 eV, in 84 sites with one mean-value k-point. The search then went on from its low forms and hops in 252 sites with one mean-value k-point. In all it took 217 relaxations and 179 bands in r²SCAN. r²SCAN's barrier is from single points on the deciding structures, at 520 eV with 2×2×2 k-points. HSE06's adds to each of those the change from r²SCAN to HSE06 in the 84-site cell, where both relaxed the forms and the bands. HSE06 had no search of its own. The barrier has no spin polarisation. Single points at 420 eV, with the searches' k-points, then tested the lowest form and the highest saddle against r²SCAN's triplet and, if that lay under 2.5 eV above, against a start with opposite spins. Warnings about magnetism can come from those. A charged cell has a uniform background, and no correction, which would nearly cancel in a barrier. There is no zero-point, thermal, spin–orbit or added dispersion term.", "known_errors": "Against measured barriers of interstitials, r²SCAN missed 13 in covalent semiconductors, mostly silicon, by 0.11 eV on average (at worst 0.75 too low); 5 of H, Li and He in TiO₂, SnO₂ and In₂O₃ by 0.42 eV on average (at worst 1.15 too low); and 10 loosely measured ones, most in nitrides, by 0.43 eV on average (at worst 1.15 too low). HSE06 did about as well. None was of a halogen or in HfO₂, ZrO₂ or Al₂O₃, and a measured barrier can include trapping or be along a harder direction. The search can miss a lower form or path. A second one, with other random starts and twice the effort, moved 3 of 97 barriers by over 0.1 eV. VASP, on the same structures, came within 0.02 eV of 18 r²SCAN barriers of closed-shell defects in hosts with a gap, on average, and 0.11 at worst.", "doubts": ["Some of these results are doubtful; see the notes after them."], "migration_barrier_eV": {"r2SCAN": null, "HSE06": null}, "why_null": {"r2SCAN": "In r²SCAN, at the saddle, holes have spread into the host's valence band, so the defect doesn't hold this charge there.", "HSE06": "In r²SCAN, at the saddle, holes have spread into the host's valence band, so the defect doesn't hold this charge there."}, "path": {"about": "Structures and energies here are r²SCAN's as relaxed, before the final single points, and energies count from form A. A letter stands for all of a form's copies by symmetry, and a hop may be taken either way. Up to five of the lowest forms are listed, with those on the path. Other atoms than those named may lie well off their sites.", "forms": {"A": {"r2SCAN_energy_eV": 0.0, "is": "Au between the sites. Nearest to the guest are 4 O at 1.97 to 2.05 Å."}, "B": {"r2SCAN_energy_eV": 0.15, "is": "Au 0.6 Å from a site of Zn, with a displaced Zn atom 2.7 Å from it. Nearest to the guest are 4 O at 1.96 to 2.04 Å."}, "C": {"r2SCAN_energy_eV": 0.27, "is": "Au between the sites. Nearest to the guest are 4 O at 1.96 to 2.03 Å."}, "D": {"r2SCAN_energy_eV": 0.28, "is": "Au between the sites. Nearest to the guest are 4 O at 1.98 to 2.04 Å."}, "E": {"r2SCAN_energy_eV": 0.35, "is": "Au 0.6 Å from a site of Zn, with a displaced Zn atom 2.8 Å from it. Nearest to the guest are 4 O at 1.98 to 2.02 Å."}, "F": {"r2SCAN_energy_eV": 1.53, "is": "Au between the sites. Nearest to the guest are 4 O at 1.98 to 2.09 Å and 1 O at 2.46 Å."}}, "hops": [{"hop": 1, "between": ["D", "A"], "largest_moves": "Au by 1.6 Å", "r2SCAN_energies_along_it_eV": [0.28, 1.29, 1.93, 1.89, 1.52, 0.36, 0.0], "is_the_highest": true, "its_moments_or_occupations_change_on_the_way": true}, {"hop": 2, "between": ["F", "A"], "largest_moves": "Au by 1.2 Å", "r2SCAN_energies_along_it_eV": [1.53, 1.64, 1.73, 0.79, 0.0]}], "a_sequence_of_hops_that_repeats": [1, 1, 2, 2], "at_the_highest_saddle": "Nearest to the guest are 2 O at 1.97 to 2.00 Å, 1 O at 2.24 Å and 1 Zn at 2.44 Å."}, "r2SCAN_as_relaxed_by_sites_in_the_supercell_eV": {"84": 2.12, "252": 1.93, "84, for the larger cell's form and saddle": 2.12}, "structures": {"about": "The cells are the host's r²SCAN ones. The atoms are those within 4.5 Å of the guest, in Å from it, as r²SCAN relaxed them. The saddle needn't lie beside the lowest form.", "space_group": "P2/m (10)", "conventional_cell_ang": [[5.758, 0.0, 0.0], [0.0, 3.296, 0.0], [-2.003, 0.0, 8.598]], "supercell_ang": [[7.76, 9.887, -8.598], [7.76, -9.887, -8.598], [-9.513, 9.887, -8.598]], "lowest_form": ["Au 0.00 0.00 0.00", "O -1.77 0.86 0.07", "O 1.65 -1.08 -0.04", "O 0.31 0.73 1.82", "O -0.37 -0.66 -1.90", "In 0.79 1.25 -2.13", "Zn 1.60 -1.01 2.03", "Ga -1.64 0.85 2.09", "O -1.43 -2.46 -0.11", "O 1.48 2.43 -0.36", "In -2.52 -0.88 -1.27", "In 0.56 -2.62 -1.26", "O -2.39 -0.86 2.12", "Zn 1.44 2.46 1.67", "O 0.40 -2.52 2.19", "Ga -1.45 -2.50 1.87", "O -0.61 2.70 -2.34", "In -2.44 2.53 -1.23", "O 2.75 0.79 -2.42", "In 3.49 -0.86 -1.19", "O -2.42 2.53 2.16", "O -3.33 0.83 -2.32", "O 3.51 -0.85 2.10", "O 2.47 -2.46 -2.31", "O -1.36 0.82 4.02", "O -1.45 4.11 -0.06", "O 0.66 0.86 -4.23", "O 1.33 -0.80 4.08", "In 0.49 4.19 -1.16", "O -4.34 -0.85 -0.19", "O 4.37 0.80 -0.06", "In 3.49 2.50 -1.15", "Zn -0.41 -0.80 -4.36", "O 1.50 -4.18 -0.19"], "highest_saddle": ["Au 0.00 0.00 0.00", "O 0.73 -1.68 -0.72", "O -0.83 0.88 1.59", "O 0.45 2.06 -0.76", "Zn 0.74 -1.78 1.49", "O -2.55 0.43 -0.65", "In -0.52 0.49 -2.58", "Zn 0.54 2.35 1.32", "Ga -2.64 0.47 1.28", "O 2.57 -1.32 1.51", "O 1.56 0.37 -2.90", "In 2.50 -1.31 -1.86", "O 3.33 0.36 -0.65", "O -1.49 -1.33 -2.81", "O -0.62 -3.06 1.62", "O 2.45 2.07 1.46", "In -0.51 -2.99 -1.86", "In 2.42 2.04 -1.74", "Ga 3.36 0.40 1.28", "O 0.31 -1.22 3.42", "Ga -0.60 0.45 3.75", "O -2.41 -2.90 -0.66", "O -3.37 -1.25 1.49", "O -1.57 2.22 -2.87", "In -3.39 -1.25 -1.75", "Ga -2.46 -2.91 1.28", "O 0.36 2.09 3.54", "In -0.53 3.74 -1.75", "O -0.61 3.84 1.61", "O -2.44 0.41 3.42", "O -3.47 2.13 1.52", "In -3.42 2.07 -1.76", "O 1.45 -2.92 -2.96", "O -2.44 3.71 -0.63"]}, "notes_on_the_results": {"doubts": ["At the highest saddle the closed shell isn't the lowest electronic state. With opposite spins free to part, and no net moment, a single point is lower in r²SCAN by 0.14 eV; in HSE06, on r²SCAN's structure in the smaller cell, by 0.08 eV. In r²SCAN a state with two unpaired electrons is 0.14 eV lower than the closed shell. The barrier as calculated is the closed shell's, and so may be too high, though another hop, which wasn't tested, could limit its fall."]}, "warnings_in_any_run_including_those_set_aside": {"cutoff_below_recommended": "The cutoff of 420 eV is below the recommended 500 eV.", "changed_orbitals": "An atom's p, d or f electrons moved to other orbitals or atoms between two SCF runs.", "lost_moment": "An atom or the cell lost its initial magnetic moment.", "changed_spin": "The magnetic moment of an atom or the cell changed by 0.3 Bohr magnetons between two SCF runs.", "neb_electronic_states": "The barrier may be based on energies from two different electronic states.", "barrier_in_doubt": "The path is highest at an end point, so it has no barrier, to the accuracy of force_tolerance.", "neb_end_point": "The first end point is at least 0.004 eV higher than another geometry on the same side of the energy maximum, so the barrier from this end point is underestimated.", "changed_order": "The magnetic order differs from the initial order or from that of an earlier SCF run."}, "run_times": ["a first look at one charge, with several r²SCAN relaxations side by side, in our DFT code (85 atoms): 366 s on 16 vCPUs (AMD EPYC).", "a stretch of the search, which is many r²SCAN relaxations and elastic bands, in our DFT code, 7 runs (85 to 253 atoms): 2,925 to 7,486 s each on 16 vCPUs (AMD EPYC).", "r²SCAN single point, in our DFT code, 2 runs (85 atoms): 19 to 22 s each on 16 vCPUs (AMD EPYC).", "r²SCAN single point, at the higher cutoff and on the finer mesh, in our DFT code, 7 runs (253 atoms): 250 to 513 s each on 16 vCPUs (AMD EPYC).", "relaxations in r²SCAN and then in HSE06, in our DFT code, 2 runs (85 atoms): 69 to 126 s each on 16 vCPUs (AMD EPYC).", "elastic bands in r²SCAN and then in HSE06, with their ends' relaxations, in our DFT code, 5 runs (85 atoms): 444 to 935 s each on 16 vCPUs (AMD EPYC).", "HSE06 single point, in our DFT code (85 atoms): 78 s on 16 vCPUs (AMD EPYC).", "r²SCAN single points that test a closed shell against spin-polarised states, in our DFT code (253 atoms): 764 s on 16 vCPUs (AMD EPYC).", "r²SCAN and HSE06 single points that test a closed shell against spin-polarised states, in our DFT code, 2 runs (85 atoms): 334 to 518 s each on 16 vCPUs (AMD EPYC)."]}